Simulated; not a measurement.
{"formula": "Pd8Pt2Ge", "space_group": "C2/m", "property": "band gap", "method": {"name": "HSE06, without phonons or spin–orbit coupling", "program": "dft", "known_error": "In our tests HSE06 closed several narrow gaps, of up to 0.3 eV, and an optical one of 0.75 eV. A zero can also be false where the real crystal has a lower symmetry."}, "structure": {"cell": {"a": 14.035, "b": 3.944, "c": 6.119, "beta": 104.97}, "sites": [["Pd", "4i", 0.0893, 0, 0.4419], ["Pd", "4i", 0.1794, 0, 0.9068], ["Pd", "4i", 0.3653, 0, 0.8254], ["Pd", "4i", 0.4558, 0, 0.2706], ["Pt", "4i", 0.2752, 0, 0.3677], ["Ge", "2a", 0, 0, 0]], "relaxed_in": "r²SCAN", "starting_structure": "a calculated one from the Alexandria database"}, "values": {"band_gap_eV": 0.0, "band_gap_with_spin_orbit_eV": null}, "ground_state": {"method": "r²SCAN", "program": "dft", "energy_above_hull_meV_per_atom": 36, "band_gap_eV": 0.0, "band_gap_with_spin_orbit_eV": 0.0, "magnetic_order": "none"}, "notes_on_the_results": {"notes": ["HSE06 with spin–orbit coupling wasn't run, since so plain a metal would have no gap with it either."]}, "run_times": {"this_property": ["HSE06 single point with band energies (11 atoms, 135 k-points, bands at 16 k-points): 53 s on 16 vCPUs (AMD EPYC)."]}}